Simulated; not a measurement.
{"material": "amorphous Ge₄₂Te₅₈", "family": "infrared chalcogenide glasses", "design": {"base": "Te", "second": "Ge", "second_percent": 42, "third": null, "third_percent": 0, "fourth": null, "fourth_percent": 0}, "nominal_atomic_percent": {"Ge": 42.0, "Te": 58.0}, "method": "One cell of this glass, which learned potentials quenched from the melt and DFT then relaxed. One cell's values scatter about the glass's. The melts were cooled under a load, which was chosen to bring six trial glasses near their measured densities. So fast a quench leaves more disorder than a real glass has, and the composition may really crystallise or unmix. VASP then calculated the cells in r²SCAN+rVV10 at one k-point, without spin. A learned potential proposes how the ions follow a strain or a field, and directions in which it slides are pinned. That can leave one cell's modulus a fifth too high. The moduli are Voigt's averages, an upper bound. Neighbours are counted within 0.4 Å of the sum of their covalent radii but not across four-membered rings, and their means are over the atoms. The mean bond length averages each kind of bond's median. The formation energy is from the elements' crystals and molecules, with no correction. The electrons' responses are plain r²SCAN's. The spectrum is of independent electrons on a finer mesh, with the empty bands raised by HSE06's shift. Tauc's line is fitted where α is 100,000 to 400,000 per cm. The index is at 1550 nm, from that spectrum alone. The index leaves out the defects' absorption, below the Tauc gap or under 0.25 eV in r²SCAN. A nearly gapless cell's index can be a fifth from the others'.", "check_against_measurements": {"summary": "Against measurements on chalcogenide films and glasses, this method's mean error, and its root-mean-square error in a change, were: density 3% low and 4% (32 cases, and 1 with no value); Young's modulus 14% low and 20% (32 cases); index 7% high and 11% (18 cases); dielectric constant κ 4% high and 24% (8 cases, and 2 with no value); Tauc gap 22% low and 29% (27 cases). Over amorphous materials of all sorts, they were 1% high and 2% for 50 bond lengths, and 1% high and 13% for 53 coordination numbers. Between like materials the Tauc gap did no better than predicting no change. There were too few cases to judge dielectric constant κ. No formation energy or thermal conductivity was compared.", "properties": {"density": {"bar": "met", "least_change_taken_as_resolved": "10%"}, "Young's modulus": {"bar": "missed, with an error in a change of 20%, against a bar of 13% and 44% for predicting no change", "least_change_taken_as_resolved": "22%"}, "refractive index": {"bar": "missed, with an error in a change of 11%, against a bar of 3.5% and 22% for predicting no change", "least_change_taken_as_resolved": "13%"}, "mean bond length": {"bar": "missed, with an error in a change of 2.7% among films, against a bar of 2% and 22% for predicting no change", "least_change_taken_as_resolved": "4%"}, "mean coordination number": {"bar": "missed, with an error in a change of 13% (15% among films), against a bar of 10% and 69% for predicting no change", "least_change_taken_as_resolved": "17%"}}, "failed": {"Tauc gap, between like materials": "an error in a change of 29%, against a bar of 9% and 24% for predicting no change"}}, "atoms_in_the_cell": {"Ge": 42, "Te": 58}, "density_g_per_cm3": 5.732, "youngs_modulus_gpa": 32.902, "mean_coordination": 2.88, "mean_bond_length_angstrom": 2.744, "formation_energy_ev_per_atom": 0.045, "refractive_index": 4.939, "bulk_modulus_gpa": 23.399, "shear_modulus_gpa": 12.998, "hse06_gap_between_levels_at_gamma_ev": 0.342, "failures": ["It gave no response to a field. Its gap in r²SCAN is under 0.25 eV, which is too narrow for a finite field."], "structure_from_the_learned_potential": {"cubic_cell_side_angstrom": 14.4, "positions_angstrom": {"Ge": [[10.556, 10.805, 10.114], [8.523, 12.704, 1.841], [1.933, 2.972, 8.939], [2.687, 2.708, 12.236], [11.586, 5.712, 6.885], [1.071, 6.942, 8.765], [1.09, 12.366, 14.315], [6.842, 10.059, 8.447], [6.695, 4.501, 0.84], [13.304, 8.103, 2.049], [2.951, 2.128, 5.537], [7.13, 1.532, 4.982], [2.5, 10.207, 8.515], [10.95, 14.272, 4.218], [14.314, 9.242, 5.455], [13.198, 10.06, 7.48], [0.175, 5.372, 12.965], [9.852, 0.318, 10.849], [8.21, 3.912, 11.257], [11.217, 8.871, 4.707], [9.554, 6.255, 2.67], [10.979, 5.116, 13.939], [8.778, 7.622, 11.267], [3.016, 13.256, 1.3], [5.534, 3.353, 8.338], [0.014, 0.742, 3.239], [4.968, 11.814, 0.562], [12.432, 3.378, 10.247], [5.077, 5.539, 4.662], [2.53, 2.945, 1.951], [8.781, 1.828, 14.333], [7.861, 11.262, 12.543], [4.046, 11.052, 11.574], [11.897, 11.829, 13.934], [5.859, 12.548, 4.982], [6.033, 9.074, 4.938], [13.568, 2.133, 6.457], [7.729, 6.234, 8.113], [9.714, 2.648, 7.689], [5.86, 8.282, 14.155], [0.043, 10.662, 11.099], [2.911, 5.394, 1.343]], "Te": [[7.778, 1.687, 9.765], [12.984, 8.071, 9.103], [4.08, 10.766, 4.277], [14.202, 3.065, 14.121], [7.803, 10.89, 5.777], [4.052, 1.634, 10.246], [10.612, 11.956, 3.126], [0.462, 11.812, 8.404], [2.377, 13.8, 3.765], [11.78, 1.068, 8.948], [10.228, 4.965, 9.247], [0.239, 1.691, 11.737], [13.498, 13.916, 0.47], [13.949, 4.343, 8.193], [2.415, 8.664, 10.57], [12.172, 5.111, 1.817], [11.102, 11.481, 7.332], [2.924, 6.815, 3.496], [10.75, 2.69, 12.844], [13.34, 6.942, 4.679], [6.552, 14.082, 2.886], [4.741, 5.77, 13.838], [8.425, 12.423, 9.994], [14.104, 10.127, 14.016], [6.409, 9.062, 11.501], [3.564, 9.695, 14.326], [7.462, 4.124, 6.324], [6.685, 7.268, 3.088], [9.342, 13.703, 13.96], [3.52, 1.137, 0.101], [1.174, 7.013, 0.283], [1.482, 0.767, 7.488], [11.192, 3.466, 5.45], [1.782, 12.718, 11.794], [10.466, 8.743, 2.098], [2.007, 5.244, 11.141], [6.042, 5.38, 10.108], [6.582, 2.625, 13.255], [5.54, 7.838, 7.231], [2.216, 8.508, 6.509], [3.332, 4.475, 7.124], [9.165, 0.102, 6.113], [11.538, 1.646, 2.377], [5.413, 0.163, 6.618], [9.327, 8.566, 8.724], [14.37, 10.471, 3.225], [8.632, 6.243, 14.153], [8.93, 2.73, 2.395], [12.379, 6.549, 12.248], [13.233, 13.878, 5.353], [4.459, 11.836, 8.756], [9.486, 6.969, 5.494], [12.32, 12.553, 11.329], [4.942, 3.203, 3.21], [10.226, 9.479, 12.583], [7.233, 10.528, 1.297], [5.584, 13.071, 12.721], [0.609, 3.23, 4.378]]}}, "structure_relaxed_by_dft": {"cubic_cell_side_angstrom": 14.466, "positions_angstrom": {"Ge": [[10.721, 10.923, 10.237], [8.581, 12.698, 1.792], [2.007, 3.097, 8.989], [2.691, 2.889, 12.457], [11.686, 5.798, 6.953], [1.057, 7.066, 8.925], [1.076, 12.365, 14.406], [6.94, 10.113, 8.423], [6.671, 4.414, 0.928], [13.36, 8.235, 1.994], [2.924, 2.153, 5.615], [7.195, 1.458, 4.932], [2.539, 10.265, 8.569], [10.997, 14.338, 4.282], [14.429, 9.293, 5.437], [13.203, 10.115, 7.427], [0.17, 5.484, 13.017], [9.911, 0.283, 10.827], [8.258, 3.862, 11.285], [11.17, 8.806, 4.728], [9.482, 6.408, 2.446], [11.055, 5.105, 13.91], [8.72, 7.79, 11.376], [3.038, 13.183, 1.369], [5.626, 3.363, 8.33], [0.056, 0.628, 3.259], [5.043, 11.777, 0.655], [12.593, 3.44, 10.301], [5.131, 5.437, 4.663], [2.509, 2.891, 2.018], [8.818, 1.85, 14.419], [7.801, 11.307, 12.6], [4.021, 11.179, 11.62], [11.91, 11.938, 14.031], [5.935, 12.588, 4.933], [6.04, 9.101, 4.929], [13.542, 2.092, 6.589], [7.913, 6.259, 8.033], [9.809, 2.697, 7.691], [5.828, 8.248, 14.262], [0.008, 10.792, 11.093], [2.794, 5.366, 1.435]], "Te": [[7.854, 1.648, 9.743], [12.953, 8.116, 9.074], [4.043, 10.837, 4.403], [14.231, 3.195, 14.236], [7.875, 10.89, 5.696], [4.03, 1.841, 10.384], [10.664, 12.03, 3.17], [0.461, 11.854, 8.397], [2.432, 13.791, 3.817], [11.949, 1.147, 8.936], [10.312, 4.961, 9.283], [0.255, 1.791, 11.861], [13.562, 13.967, 0.578], [14.086, 4.447, 8.194], [2.389, 8.799, 10.716], [12.167, 5.17, 1.768], [11.168, 11.682, 7.473], [2.951, 6.772, 3.592], [10.847, 2.63, 12.876], [13.398, 7.013, 4.635], [6.587, 14.096, 2.747], [4.698, 5.728, 14.034], [8.487, 12.434, 10.077], [14.084, 10.162, 14.082], [6.338, 9.096, 11.565], [3.575, 9.693, 14.463], [7.456, 4.049, 6.268], [6.669, 7.261, 3.01], [9.372, 13.764, 13.975], [3.46, 0.99, 0.142], [1.18, 7.101, 0.332], [1.526, 0.845, 7.591], [11.365, 3.542, 5.461], [1.766, 12.807, 11.868], [10.49, 8.857, 2.059], [2.06, 5.312, 11.208], [6.216, 5.393, 10.071], [6.55, 2.619, 13.362], [5.62, 7.843, 7.245], [2.201, 8.49, 6.588], [3.443, 4.544, 7.131], [9.227, 0.11, 6.179], [11.53, 1.569, 2.37], [5.477, 0.069, 6.611], [9.321, 8.604, 8.828], [0.052, 10.502, 3.168], [8.67, 6.186, 14.088], [8.987, 2.868, 2.403], [12.426, 6.639, 12.267], [13.299, 13.885, 5.379], [4.45, 11.977, 8.891], [9.503, 6.803, 5.428], [12.403, 12.759, 11.455], [4.987, 3.168, 3.107], [10.191, 9.598, 12.728], [7.362, 10.45, 1.289], [5.543, 13.157, 12.868], [0.648, 3.174, 4.331]]}}, "run_times": ["melt and quench on a learned NEP in LAMMPS, and an anneal on PET-MAD-S 1.6, 6 runs (100 atoms): 656 to 902 s each on 4 vCPUs (Intel Xeon).", "r²SCAN+rVV10 relaxation in VASP, 6 runs (100 atoms): 395 to 958 s each on 16 vCPUs (AMD EPYC, Intel Xeon).", "r²SCAN response to a field in VASP (100 atoms): 2,610 s on 16 vCPUs (AMD EPYC).", "r²SCAN+rVV10 force constants in VASP (100 atoms): 658 s on 16 vCPUs (Intel Xeon).", "r²SCAN+rVV10 elastic constants in VASP, 6 runs (100 atoms): 773 to 1,177 s each on 16 vCPUs (AMD EPYC, Intel Xeon).", "HSE06 levels in VASP, 4 runs (100 atoms): 123 to 243 s each on 16 vCPUs (AMD EPYC, Intel Xeon).", "r²SCAN optical spectrum in VASP, 4 runs (100 atoms): 327 to 457 s each on 16 vCPUs (AMD EPYC, Intel Xeon).", "r²SCAN response to a field in VASP, with no result, 3 runs: 69 to 143 s each on 16 vCPUs (AMD EPYC, Intel Xeon)."]}